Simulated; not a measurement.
{"formula": "Ni3Cr10O18", "space_group": "P-3", "property": "refractive index and optical absorption", "method": {"name": "r²SCAN+U by independent particles, moved to HSE06's gap, without excitons, local fields, phonons or spin–orbit coupling", "program": "dft", "known_error": "We have no test on magnets, and in our tests on 54 other crystals with direct gaps over 1.2 eV, it missed the refractive index measured below the gap by 3% on average."}, "notes": ["In a magnet one shift for all transitions is crude, and those within an ion's own shell, which colour many such crystals, are missing.", "The onsets share the error of HSE06's gap. In our tests on 44 magnetic insulators of 3d metals, HSE06 missed the measured gap, mostly an edge of absorption, by 0.7 eV on average, and was usually too wide.", "The remaining notes are on the crystal's structure and ground state.", "In our tests on oxides, the gap in r²SCAN with a U missed measured ones by 0.5 eV on average, and was about as often too wide as too narrow.", "r²SCAN+U can choose the wrong magnetic order, or give one to a crystal that really has none."], "structure": {"cell": {"a": 4.965, "c": 14.051}, "sites": [["Ni", "1a", 0, 0, 0], ["Ni", "2d", "1/3", "2/3", 0.02], ["Cr", "2c", 0, 0, 0.1719], ["Cr", "2c", 0, 0, 0.3529], ["Cr", "2d", "1/3", "2/3", 0.3241], ["Cr", "2d", "1/3", "2/3", 0.514], ["Cr", "2d", "1/3", "2/3", 0.8208], ["O", "6g", 0.005, 0.315, 0.7426], ["O", "6g", 0.0305, 0.6872, 0.9114], ["O", "6g", 0.0287, 0.3602, 0.4194]], "relaxed_in": "r²SCAN+U (U = 2.4 eV on Ni and 1 eV on Cr)", "starting_structure": "a calculated one from the Open Quantum Materials Database"}, "values": {"refractive_index_at_long_wavelengths": 2.25, "electronic_permittivity": 5.04, "refractive_index_at_589_nm": 2.32, "refractive_index_at_589_nm_by_polarisation": {"across c": 2.29, "along c": 2.37}, "birefringence_at_long_wavelengths": 0.068, "birefringence_at_589_nm": 0.079, "abbe_number": 24, "onset_of_direct_absorption_at_1_per_μm_eV": 4.27, "onset_above_band_gap_eV": 0.3, "onset_of_direct_absorption_at_10_per_μm_eV": 4.59, "direct_absorption_at_589_nm_per_μm": 0, "efficiency_of_an_ideal_solar_cell_0.5_μm_thick_by_direct_absorption_percent": 0.0}, "ground_state": {"method": "r²SCAN+U", "program": "dft", "energy_above_hull_meV_per_atom": 51, "magnetic_order": "antiferromagnetic"}, "notes_on_the_results": {"notes": ["Every transition is moved up by 1.37 eV, which makes the least direct gap 3.97 eV, as in HSE06. That is also its band gap.", "The transition across r²SCAN+U's least direct gap is forbidden or nearly so: its Kane energy 2|p|²/m is under 0.01 eV. The first transition at that point whose mean Kane energy is 1 eV or more lies 1.32 eV higher.", "Direct absorption that is under 1 per μm, but can still matter in a thick piece, begins at the least direct gap of 3.97 eV.", "The polarisations' onsets lie close together: their spread, from where one reaches 1 per μm to where all do, is 0.08 eV.", "Up to 11 eV, the mean ε₂, smoothed by 0.1 eV, has a peak of 7.1 at 7.2 eV."]}, "run_times": {"this_property": ["HSE06 single point with band energies (62 atoms, 16 k-points, bands at 3 k-points, spin-polarised): 1.8 min on 32 vCPUs (AMD EPYC).", "r²SCAN+U single point with independent-particle optics (62 atoms, 75 k-points, 579 bands, k·p interpolation between the k-points, spin-polarised): 3.5 min on 16 vCPUs (AMD EPYC).", "r²SCAN+U single point with independent-particle optics (62 atoms, 75 k-points, 1 k-point for the optics, 216 empty bands, spin-polarised): 2.0 min on 16 vCPUs (AMD EPYC).", "Together these used 2.4 vCPU-hours."]}}